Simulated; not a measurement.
{"formula": "YNiPd2Ga4", "space_group": "R-3m", "property": "optical response and colour of a metal", "method": {"name": "r²SCAN", "program": "dft", "known_error": "In our tests on 21 metals, its reflectance near 633 nm missed the measured one by 4 percentage points in the median, but by 19 to 28 in copper, TiN and AuAl₂, and in an earlier test by 38 in VN."}, "notes": ["The spectrum is that of independent particles, without local fields or spin–orbit coupling. The free electrons' damping isn't calculated, but taken as 0.1 eV. The transitions between bands are smeared by 0.1 eV, and their lifetimes, which would smooth peaks and dips, are left out.", "A reflectance is a flat surface's at normal incidence, and the colour is that of its mirror reflection in daylight. They and ε are means over polarisations. The film is free-standing and has that mean ε, and the sunlight is AM1.5G. The sphere is far smaller than the wavelength, and a value for a range is a mean over photon energy.", "The lowest plasmon is taken as the first energy at which ε₁ rises through zero with an ε₂ under 2, or under 5 if that zero is sharp. The strongest peak of energy loss can lie far higher. Over 8 eV ε₁ often grazes zero, so the plasmon can be many eV wide, and another zero could have counted. Its energy hasn't been tested against measurement."], "structure": {"cell": {"a": 4.193, "c": 25.771}, "sites": [["Y", "3a", 0, 0, 0], ["Ni", "3b", 0, 0, 0.5], ["Pd", "6c", 0, 0, 0.239], ["Ga", "6c", 0, 0, 0.1359], ["Ga", "6c", 0, 0, 0.4022]], "relaxed_in": "r²SCAN", "starting_structure": "a calculated one from the Alexandria database"}, "values": {"unscreened_plasma_energy_of_free_electrons_eV": 5.24, "least_unscreened_plasma_energy_over_polarisations_eV": 3.35, "polarisation_of_plasmon_and_onset": "across c", "lowest_plasmon_eV": 14.53, "interband_onset_eV": null, "reflectance_percent": {"450 nm": 48, "550 nm": 48, "633 nm": 51, "650 nm": 52}, "permittivity_at_633_nm": {"ε1": -2.4, "ε2": 14}, "interband_ε2": {"0.5 eV": 56, "0.75 eV": 46, "1 eV": 32, "1.25 eV": 21, "1.5 eV": 14, "2 eV": 13, "3 eV": 11, "5 eV": 6.6}, "plasmonic_quality_−ε1/ε2_at_633_nm": 0.17, "colour_CIELAB": {"L*": 75, "a*": 1, "b*": 2, "C*": 2}, "sunlight_absorbed_by_an_opaque_piece_percent": 39, "daylight_through_a_10_nm_film_percent": 32, "width_of_hyperbolic_range_eV": 0.0, "absorption_of_a_small_sphere_in_water_um2_per_um3": {"400 to 700 nm": 20, "700 to 1350 nm": 6.4}, "mean_interband_ε2_from_800_to_2500_nm": 32}, "ground_state": {"method": "r²SCAN", "program": "dft", "energy_above_hull_meV_per_atom": 90, "magnetic_order": "none"}, "notes_on_the_results": {"notes": ["The free electrons' plasma energy is 5.24 eV (6.0 across c and 3.3 along c). The plasmon is given for light polarised across c, where the crystal conducts best. That polarisation's ε₁ first rises through zero at 3.76 eV, but with an ε₂ of 9.4 that is too damped to count as a plasmon. The lowest zero that is sharp, or has little loss, is the plasmon at 14.53 eV.", "For light polarised across c, the ε₂ of the transitions between bands is already over 1 at 0.3 eV, the lowest energy that is looked at, so no onset is given. A clear window, in which it stays under 1 just above the plasmon, is looked for only where the plasmon lies under 5 eV.", "At 633 nm, depending on the polarisation, it reflects 52% across c and 50% along c, a contrast of 3 points by the unrounded values.", "The absorption of a small sphere of it in water has no strong, clear peak between 0.5 and 5 eV, but rises to 66 μm² per μm³ by 5 eV. The sphere's plasmon needs ε₁ near −3.5 and a small ε₂.", "From 3.97 eV to 5.19 eV, ε₁ is negative for one polarisation and positive for another, and that is the widest of several such stretches. But to count as hyperbolic it has to be larger in size than ε₂ in both, and no such range is 0.05 eV wide. Within that stretch it comes nearest at 4.28 eV, where ε is −2.6 + 8.7i across c and 2.0 + 7.5i along c."]}, "run_times": {"this_property": ["r²SCAN single point with independent-particle optics (8 atoms, 512 k-points, 121 bands, k·p interpolation between the k-points): 3.1 min on 4 vCPUs (Intel Xeon)."]}}